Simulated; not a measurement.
{"formula": "Ca3MgAg4", "space_group": "P4/mmm", "property": "relaxed structure and formation energy", "method": {"name": "r²SCAN", "program": "dft", "known_error": "On alloys and other crystals with few anions or none in our tests, it missed measured formation enthalpies by 0.05 eV per atom and volumes by 1.5% on average. Its competing phases and elements may have used any of our builds. Put on one zero, their energies agreed within 0.13 meV per atom in nine of ten, but about one magnetic run in fifty ended in another state."}, "notes": ["A learned potential took the relaxation's first steps, and DFT finished it. No distortion of lower symmetry was looked for, except any that an order of spins or orbitals brings, so the crystal may be unstable against one.", "The hull is built from a list of measured and predicted phases of these elements, in the same method. Most of those were relaxed by a learned potential and then loosely by DFT, which in a few left the potential's cell as it was.", "In our tests the cohesive energies of 22 transition metals missed by 0.4 eV per atom on average, and a compound carries its elements' errors in proportion.", "The states at the Fermi level are averaged over about 0.1 eV.", "A label such as Ca1 counts that element's sites, in the structure's order.", "The formation energy is relative to fcc Ca, hcp Mg and fcc Ag.", "Our list of phases has no other structure of this formula, so none was compared."], "structure": {"cell": {"a": 5.108, "c": 7.161}, "sites": [["Ca", "1a", 0, 0, 0], ["Ca", "1b", 0, 0, 0.5], ["Ca", "1c", 0.5, 0.5, 0], ["Mg", "1d", 0.5, 0.5, 0.5], ["Ag", "4i", 0, 0.5, 0.2703]], "relaxed_in": "r²SCAN", "before_relaxation": {"source": "a calculated one from the Alexandria database", "space_group": "P4/mmm", "cell": {"a": 5.12, "c": 7.288}, "sites": [["Ca", "1a", 0, 0, 0], ["Ca", "1b", 0, 0, 0.5], ["Ca", "1c", 0.5, 0.5, 0], ["Mg", "1d", 0.5, 0.5, 0.5], ["Ag", "4i", 0, 0.5, 0.2673]]}}, "values": {"formation_energy_eV_per_atom": -0.239, "energy_above_hull_meV_per_atom": 44, "cohesive_energy_eV_per_atom": 2.67, "band_gap_eV": 0.0, "states_at_fermi_level_per_eV_per_atom": 0.51, "unenhanced_sommerfeld_coefficient_mJ_per_K2_per_mol_of_atoms": 1.21, "density_g_per_cm3": 5.12, "volume_Å3_per_atom": 23.35, "magnetic_order": "none", "dimensions_of_bonding": 3, "is_polar": false, "nearest_neighbours_Å": {"Ca–Ag": 3.04, "Mg–Ag": 3.04}, "neighbours": {"Ca1": "8 Ag at 3.20 Å and 6 Ca (2 at 3.58 and 4 at 3.61 Å)", "Ca2": "8 Ag at 3.04 Å and 2 Ca at 3.58 Å", "Ca3": "8 Ag at 3.20 Å, 2 Mg at 3.58 Å and 4 Ca at 3.61 Å", "Mg": "8 Ag at 3.04 Å and 6 Ca (2 at 3.58 and 4 at 3.61 Å)", "Ag": "6 Ca (2 at 3.04 and 4 at 3.20 Å), 2 Mg at 3.04 Å and 5 Ag (1 at 3.29 and 4 at 3.61 Å)"}, "lowest_mixture_of_other_formulas": [{"formula": "CaAg", "space_group": "Pnma", "share_of_atoms": 0.75, "formation_energy_eV_per_atom": -0.308, "structure_is_by_analogy": true}, {"formula": "MgAg", "space_group": "Pm-3m", "share_of_atoms": 0.25, "formation_energy_eV_per_atom": -0.211, "structure_is_from": "the Materials Project"}], "energy_above_that_mixture_meV_per_atom": 44}, "notes_on_the_results": {"notes": ["The CaAg in the mixture lies 2 meV per atom below a measured form, which is in space group Cmcm (COD 1509163).", "No lower state came from starting with parallel or opposed spins."]}, "run_times": {"relaxation_and_ground_state": ["The learned potential PET-MAD, first guess at the structure, which DFT may not use (8 atoms): 13 s on 4 vCPUs (AMD EPYC).", "r²SCAN single point, 10 runs (8 atoms): from 7 s (192 k-points, light settings) to 16 s (245 k-points, spin-polarised, light settings) on 4 vCPUs (AMD EPYC), summing to 2.2 min.", "r²SCAN single point, 2 runs (16 atoms, 96 k-points, spin-polarised, light settings): 14 s each on 16 vCPUs (AMD EPYC).", "r²SCAN relaxation (8 atoms, 216 k-points, 4 steps): 21 s on 4 vCPUs (AMD EPYC).", "r²SCAN single point with band energies (8 atoms, 256 k-points, bands at 138 k-points): 7 s on 16 vCPUs (AMD EPYC).", "Together these used 20 vCPU-minutes."]}}